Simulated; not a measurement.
{"formula": "HoPdIn", "space_group": "P-62m", "property": "surface energy and work function", "of": {"face": "(1 1 -2 1)", "terminations": ["PdIn, with Ho at 0.47 Å beneath it as cut", "2 Pd, with 2 Ho at 0.25 Å beneath it as cut"]}, "method": {"name": "r²SCAN on a slab", "program": "our DFT code", "known_error": "In our r²SCAN tests, work functions were 0.2 eV too low on average and up to 0.7 (37 faces of 16 crystals), and five elements' mean surface energies within 21% of measurement; compounds' are untested."}, "notes": ["The surface stress is rough: in our test on one face of a metal, it went from 0.8 to 1.9 N/m with the mesh and the thickness.", "The slab's two sides differ, so its energy and stress are their means, and any pair of numbers is in the order of the terminations.", "The slab is bare and stoichiometric. A learned potential (PET-OMat) chose its cut and starting positions, from which r²SCAN relaxed it, with its middle held. A reconstruction may have been missed, and no other thickness was tried.", "The remaining notes are on the crystal's structure and ground state.", "Ho is calculated as trivalent, with its 4f electrons held in the core, so their moment and levels are left out. Its PAW file is pslibrary's, regenerated with an added f projector that was set by agreement with VASP."], "caution": "The crystal's structure or ground state is in some doubt; see the notes after the results.", "structure": {"cell": {"a": 7.667, "c": 3.776}, "sites": [["Ho", "3f", 0.4072, 0, 0], ["Pd", "1a", 0, 0, 0], ["Pd", "2d", "1/3", "2/3", 0.5], ["In", "3g", 0.7393, 0, 0.5]], "relaxed_in": "r²SCAN", "starting_structure": "a calculated one from the Materials Project", "slab": {"atoms": 36, "thickness_A": 10.8, "surface_cell": {"a": 8.55, "b": 8.55, "gamma": 102.0}}}, "values": {"mean_surface_energy_J_per_m2": 1.16, "work_function_eV": [4.09, 3.64], "mean_tensile_surface_stress_averaged_over_directions_N_per_m": 1.1, "outer_atoms_move_out_from_slab_middle_A": [{"Pd": -0.1, "In": 0.05}, {"Pd": -0.25}]}, "ground_state": {"method": "r²SCAN", "program": "our DFT code", "energy_above_hull_meV_per_atom": 0, "magnetic_order_without_4f_moments": "none"}, "notes_on_the_results": {"notes": ["The cut breaks 12.6 Ho–In (3.17 to 3.33 Å), 9.8 Ho–Pd (2.99 to 3.12 Å) and 7.0 Pd–In (2.75 to 2.88 Å) bonds per nm², for the two new faces together.", "The remaining notes are on the crystal's structure and ground state.", "Learned potentials relaxed some other structures of this formula and put them higher, and DFT didn't calculate them, so one may still be lower."]}, "run_times": {"this_property": ["The learned potential PET-OMat, first guess at the structure, which DFT may not use (9 atoms): 8 s on 4 vCPUs (AMD EPYC).", "The learned potential PET-OMat, screening and relaxations of candidate slabs, 3 runs (at most 112 atoms): from 66 s (1 face) to 4.9 min (10 faces) on 16 vCPUs, summing to 7.3 min.", "Our DFT code, r²SCAN relaxation in a fixed cell, 5 runs (cell with vacuum): from 28 s (18 atoms, 50 k-points, 4 steps) to 92 s (36 atoms, 25 k-points, 5 steps) on 16 vCPUs (AMD EPYC), summing to 4.7 min.", "Our DFT code, r²SCAN single point, 6 runs: from 41 s (18 atoms, 120 k-points, cell with vacuum) to 80 s (36 atoms, 49 k-points, cell with vacuum) on 16 vCPUs (AMD EPYC), summing to 6.4 min.", "Our DFT code, r²SCAN single point, 3 runs (9 atoms): from 1.8 min (1,200 k-points) to 2.2 min (1,275 k-points) on 4 vCPUs (AMD EPYC), summing to 6.1 min.", "Together these used 5.3 vCPU-hours.", "These runs were for 5 cuts of its faces together."]}}